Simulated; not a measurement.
{"formula": "Bi2Cr3O8", "space_group": "P6_3mc", "property": "plasma frequency and Fermi velocity", "method": {"name": "r²SCAN+U (U = 1 eV on Cr)", "program": "The DFT code and BoltzTraP2 26.3.1", "known_error": "In our tests on 28 metals, its plasma frequencies missed the measured ones by 13% in the median and were mostly too high, most of all in the magnets Fe and FeSn, at 1.7 and 2.6 times the measured."}, "notes": ["BoltzTraP2 interpolated the bands from 16583 irreducible k-points. The sums over the Fermi surface are at 300 K, without spin–orbit coupling. The plasma frequency is Drude's, unscreened. All electrons are taken to have one mean free path λ, which isn't calculated. Correlations that make electrons heavier are left out.", "These figures depend on the U, and this method can leave a real Mott insulator metallic.", "These are the figures of the magnetic order that is given, and can change much with that order.", "The remaining notes are on the crystal's structure and ground state.", "r²SCAN+U can choose the wrong magnetic order, or give one to a crystal that really has none."], "caution": "The crystal's structure or ground state is in some doubt; see the notes after the results.", "values": {"plasma_frequency_eV": 0.47, "rms_fermi_velocity_1e5_m_per_s": 0.9, "resistivity_times_mean_free_path_1e-16_ohm_m2": 217, "lowest_plasma_frequency_eV": 0.24, "highest_plasma_frequency_eV": 0.55, "resistivity_times_mean_free_path_along_best_axis_1e-16_ohm_m2": 162, "resistivity_times_mean_free_path_along_worst_axis_1e-16_ohm_m2": 663, "spin_polarisation_of_current_percent": 100}, "structure": {"cell": {"a": 5.926, "c": 11.768}, "sites": [["Bi", "2b", "1/3", "2/3", 0], ["Bi", "2b", "1/3", "2/3", 0.3594], ["Cr", "6c", 0.1656, 0.8344, 0.678], ["O", "2a", 0, 0, 0.0985], ["O", "2b", "1/3", "2/3", 0.7571], ["O", "6c", 0.1579, 0.8421, 0.2672], ["O", "6c", 0.4887, 0.5113, 0.5858]], "relaxed_in": "r²SCAN+U (U = 1 eV on Cr)", "starting_structure": "a calculated one from the Alexandria database"}, "ground_state": {"method": "r²SCAN+U", "program": "dft", "energy_above_hull_meV_per_atom": 91, "magnetic_order": "ferromagnetic", "kind_of_order_is_decided_in_this_method": false}, "notes_on_the_results": {"notes": ["The plasma frequency is 0.55 eV in the ab plane and 0.24 along c, with a root mean square of 0.47.", "The resistivity times λ is 162 × 10⁻¹⁶ Ω m² in the ab plane and 663 along c, with a harmonic mean of 217.", "The mean plasma frequency is 0.47 eV for the majority spin and 0.00 eV for the minority spin, which add in squares. In these sums the two spins have 0.15 and 0.00 states per eV and atom. With one relaxation time, the current's spin polarisation is 100%, in favour of the majority spin.", "The remaining notes are on the crystal's structure and ground state.", "The magnetic order is undecided, since the lowest states are too close to rank with confidence.", "The ground state's Fermi level lies about 0.3 eV below a gap of about 1.6 eV, with 2 holes between them for every 26 atoms.", "The crystal comes out as a metal with its U, which suits insulators: a U favours moments, and an order of charges or orbitals that would open a gap can be missed."]}, "run_times": {"this_property": ["r²SCAN+U single point with band energies, 79 runs (26 atoms, 486 k-points, spin-polarised): from 58 s (bands at 30 k-points) to 4.9 min (bands at 320 k-points) on 16 vCPUs, summing to 3.8 h.", "BoltzTraP2, band interpolation and Boltzmann transport, 6 runs (26 atoms, 10 bands): from 5 s (30 irreducible k-points) to 47 s (2,208 irreducible k-points) on 4 vCPUs (AMD EPYC), summing to 78 s.", "BoltzTraP2, band interpolation and Boltzmann transport, 2 runs (26 atoms, 10 bands): 5.0 min (6,171 irreducible k-points) and 32 min (16,583 irreducible k-points) on 32 vCPUs.", "Together these used 80 vCPU-hours."]}}